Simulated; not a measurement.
{"formula": "Bi12SnO20", "space_group": "I23", "property": "spin–orbit splittings at the band edges", "method": {"name": "r²SCAN with spin–orbit coupling", "program": "dft", "known_error": "In our tests on 11 semiconductors with no atom heavier than tellurium, r²SCAN's split-off energies were typically 5% under the measured ones (in Carrier and Wei, arXiv:cond-mat/0403409), while its gaps are usually too narrow, and its spin splittings have had only one test against measurement (Sakano et al., arXiv:1205.3005)."}, "notes": ["The bands, and so the gap, were made self-consistent with spin–orbit coupling, with no atom moved.", "Coordinates of k are in the reciprocal axes of the conventional cell.", "The remaining notes are on the crystal's structure and ground state.", "With spin–orbit coupling a gap in r²SCAN is usually too narrow, so it needn't be nearer the real one than the gap without."], "caution": "The crystal's structure or ground state is in some doubt; see the notes after the results.", "structure": {"cell": {"a": 10.26}, "sites": [["Bi", "24f", 0.0153, 0.1767, 0.3198], ["Sn", "2a", 0, 0, 0], ["O", "8c", 0.1888, 0.1888, 0.1888], ["O", "8c", 0.3894, 0.3894, 0.3894], ["O", "24f", 0.0119, 0.3661, 0.7455]], "relaxed_in": "r²SCAN", "starting_structure": "a calculated one from the Materials Cloud three-dimensional crystals database, as copied in the data set Massive Atomic Diversity"}, "values": {"r²SCAN_gap_without_the_coupling_eV": 2.85, "r²SCAN_gap_with_the_coupling_eV": 2.57, "valence_top_at": "near k = (0.03, 0.01, 0)", "conduction_bottom_at": "near k = (0.73, 0, 0)", "valence_spin_splitting_meV": 2, "conduction_spin_splitting_meV": 150}, "measured": ["Measured: band gap 2.86 eV (powder, 295 K, diffuse reflectance)."], "ground_state": {"method": "r²SCAN", "program": "dft", "energy_above_hull_meV_per_atom": 16, "magnetic_order": "none"}, "notes_on_the_results": {"notes": ["Without the coupling, the valence edge at Γ is a threefold level. With it, the second pair of levels there lies under 1 meV lower than the first, and the third 10 meV lower. The closest fit to one threefold level has a split-off energy of 10 meV. That doesn't count as a value, since without the coupling another level lies only 236 meV beyond it, and may be among those pairs.", "Without the coupling, the conduction edge isn't a threefold level that lies clear of the other bands, so it gets no split-off energy.", "Spins at the valence edge: the band's two branches lie 1.7 meV apart. The edge lies 0.020 Å⁻¹ from Γ, where time reversal makes them meet, and 2.1 meV higher than the band there. That is more than the splitting, so the edge has been moved by something else, and no Rashba coefficient describes it.", "Spins at the conduction edge: the band's two branches lie 151 meV apart. The edge lies 0.166 Å⁻¹ from H, where time reversal makes them meet, and 64 meV lower than the band there. At H the level is fourfold, or nearly, so no one Rashba coefficient describes it. In the directions that were tried, a step of 0.004 Å⁻¹ parts the two levels nearest the gap as an α of up to 0.27 eV Å would, which doesn't count.", "The remaining notes are on the crystal's structure and ground state.", "The ground state's band edges weren't searched for again with spin–orbit coupling, so its gap with that may be too wide.", "Without spin–orbit coupling, a wide gap in r²SCAN of an oxide of Bi is typically within about 10% of the measured edge of absorption."]}, "run_times": {"this_property": ["r²SCAN+SOC single point with band energies (33 atoms, 3×3×3 k-mesh, with a search for the band edges): 17 min on 16 vCPUs (AMD EPYC)."]}}